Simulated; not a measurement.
{"formula": "Sr2CaBi2", "space_group": "P-3m1", "property": "lattice thermal conductivity", "of": {"temperature_K": 300}, "method": {"name": "the phonons' Boltzmann equation with three-phonon, four-phonon and isotope scattering, and wave-like tunnelling between branches, on forces from r²SCAN+rVV10", "program": "The DFT code, phono3py 4.13 and FourPhonon 1.3, with our own scripts for the force constants", "known_error": "In our test of r²SCAN near 300 K on 44 crystals that are bonded in three dimensions, it lay typically 13% above single crystals' measured values and 50% above polycrystals', and one in ten was off by a factor of 2."}, "notes": ["The crystal is taken as perfectly ordered, and any mixing of its elements on one kind of site, as in a solid solution, would usually lower the conductivity, and greatly if their masses differ widely.", "The conductivity is a mean over directions, for the perfect lattice as it is at 0 K, whether or not that survives to this temperature.", "The force constants were fitted to the forces in 114 randomly displaced supercells, with Born charges found by perturbation theory with r²SCAN.", "The strongest bonds set the cubic forces' share, which says little of a loosely held atom.", "The carriers' medians are weighted by the heat that each mode carries, and that of the free path needn't be the product of the other two. These medians follow whichever modes still carry the heat, so more scattering can raise them.", "Branches are counted from the lowest at each wavevector.", "The phonons' mesh has 2,475 wavevectors, and a listed mode's share of the heat is that of all its equivalent wavevectors together. The modes nearest Γ also stand for the longer waves that the mesh misses, so their shares, and those of the lowest frequencies, depend on the mesh.", "Tunnelling between branches is in the conductivity, and is left out of the shares of the heat and of the medians.", "Wavevectors q are in the reciprocal axes of the conventional cell.", "The vibrations are calculated without spin–orbit coupling, which can shift them with such heavy atoms.", "The remaining notes are on the crystal's structure and ground state.", "The ground state's two gaps alone don't show whether spin–orbit coupling has inverted the bands.", "Without spin–orbit coupling, the gap in r²SCAN+rVV10 of a compound of Pb, Bi or Po can be far wider than the real one, as it is in PbTe and Bi₂Te₃.", "With spin–orbit coupling a gap in r²SCAN+rVV10 is usually too narrow, unless the bands are inverted, so it needn't be nearer the real one than the gap without."], "structure": {"cell": {"a": 5.554, "c": 7.14}, "sites": [["Sr", "2d", "1/3", "2/3", 0.3107], ["Ca", "1a", 0, 0, 0], ["Bi", "2d", "1/3", "2/3", 0.7955]], "relaxed_in": "r²SCAN+rVV10", "starting_structure": "a guess, made by putting other elements into another crystal's structure, and relaxing or resizing it with learned potentials"}, "values": {"conductivity_W_per_m_K": 1.4, "conductivity_by_axis_W_per_m_K": {"a": 1.3, "b": 1.3, "c": 1.5}, "isotopically_pure_conductivity_W_per_m_K": 1.4, "conductivity_in_100_nm_grains_W_per_m_K": 1.0, "conductivity_by_axis_within_one_100_nm_grain_W_per_m_K": {"a": 0.98, "b": 0.98, "c": 1.1}, "frequency_below_which_heat_is_carried_in_100_nm_grains_cm-1": {"50%": 38, "90%": 126}, "percent_of_heat_by_the_lowest_three_branches_in_100_nm_grains": 66, "lattice_thermal_diffusivity_mm2_per_s": 1.3, "isochoric_heat_capacity_MJ_per_m3_K": 1.06, "heat_carriers": {"median_free_path_nm": 19, "median_speed_km_per_s": 1.7, "median_lifetime_ps": 9.9, "percent_of_heat_capacity_that_carries_half_the_heat": 1.3}, "frequency_below_which_heat_is_carried_cm-1": {"50%": 29, "90%": 117}, "percent_of_heat_by_frequency_cm-1": {"0 to 20": 32, "20 to 40": 33, "40 to 60": 13, "60 to 80": 5, "80 to 100": 4, "100 to 120": 4, "120 to 140": 5, "over 140": 5}, "percent_of_heat_by_branch": {"1": 17, "2": 34, "3": 24, "4": 2, "5": 3, "6": 3, "7 to 15": 17}, "modes_that_carry_the_most_heat": [{"branch": 3, "at": "q = (1/15, 0, 0)", "equivalent_wavevectors": 6, "frequency_cm-1": 14, "speed_km_per_s": 3.1, "lifetime_ps": 55, "percent_of_heat": 4.2}, {"branch": 2, "at": "q = (1/15, 0, 0)", "equivalent_wavevectors": 6, "frequency_cm-1": 9, "speed_km_per_s": 2.0, "lifetime_ps": 120, "percent_of_heat": 3.6}, {"branch": 3, "at": "q = (0, 1/15, 1/11)", "equivalent_wavevectors": 6, "frequency_cm-1": 21, "speed_km_per_s": 3.2, "lifetime_ps": 43, "percent_of_heat": 3.0}, {"branch": 2, "at": "q = (1/15, 0, 1/11)", "equivalent_wavevectors": 6, "frequency_cm-1": 12, "speed_km_per_s": 2.0, "lifetime_ps": 110, "percent_of_heat": 2.9}, {"branch": 2, "at": "q = (1/15, 1/15, 0)", "equivalent_wavevectors": 6, "frequency_cm-1": 16, "speed_km_per_s": 2.0, "lifetime_ps": 110, "percent_of_heat": 2.4}, {"branch": 1, "at": "q = (0, 0, 1/11)", "equivalent_wavevectors": 2, "frequency_cm-1": 8, "speed_km_per_s": 1.9, "lifetime_ps": 190, "percent_of_heat": 1.9}, {"branch": 2, "at": "q = (0, 0, 1/11)", "equivalent_wavevectors": 2, "frequency_cm-1": 8, "speed_km_per_s": 1.9, "lifetime_ps": 190, "percent_of_heat": 1.9}, {"branch": 3, "at": "q = (1/15, 1/15, 1/11)", "equivalent_wavevectors": 12, "frequency_cm-1": 28, "speed_km_per_s": 3.0, "lifetime_ps": 17, "percent_of_heat": 1.7}], "heat_capacity_weighted_anharmonic_linewidth_percent_of_frequency": 3.4, "cubic_forces_at_classical_thermal_displacements_percent_of_harmonic": 20, "four_phonon_percent_of_heat_carrying_phonons_scattering": 10, "tunnelling_percent_of_conductivity": 8}, "ground_state": {"method": "r²SCAN+rVV10", "program": "dft", "energy_above_hull_meV_per_atom": 64, "magnetic_order": "none"}, "notes_on_the_results": {"notes": ["The conductivity would be 11% higher without four-phonon scattering, and 1% lower in the relaxation-time approximation.", "Our own correction for the longest sound waves, which phono3py's mesh samples poorly, gives 10% of the conductivity.", "The grains' walls are taken to scatter every phonon. The conductivity in grains includes 0.11 W/(m K) of tunnelling, which was calculated again with the walls' scattering added to the modes' widths. The values by axis within one grain include tunnelling.", "Tunnelling isn't calculated again for the mean values without four-phonon scattering and with one isotope of each element, but is held at 0.11 W/(m K).", "By the fitted force constants, the lowest optical mode at Γ is 57 cm⁻¹, moving the atoms mostly perpendicular to c, with 77% of its kinetic energy on Bi and 23% on Sr; and the lowest mode of the waves that double the cell, at A, is 34 cm⁻¹, moving the atoms mostly perpendicular to c, with 72% of its kinetic energy on Bi and 21% on Sr. Under 40 cm⁻¹ the fit can be off by tens of cm⁻¹, and can hide a weak instability. A mode can be low because its atoms are heavy, so these shares needn't show which atom is held most loosely.", "A separate calculation of its harmonic spectrum, by frozen waves, found no imaginary mode at its own wavevectors."]}, "run_times": {"this_property": ["Drawing of randomly displaced supercells: 1 s on 4 vCPUs (Intel Xeon).", "r²SCAN+rVV10 single point, 68 runs: from 6 s (25 atoms, 2×2×2 k-mesh) to 19 s (30 atoms, 12 k-points) on 16 vCPUs, summing to 10 min.", "r²SCAN+rVV10 single point, 50 runs: from 9 s (20 atoms, 6 k-points) to 50 s (20 atoms, 12 k-points) on 4 vCPUs, summing to 18 min.", "r²SCAN DFPT permittivity and Born charges with their ground state (5 atoms, 288 k-points, further k-points of its own for the field's response): 22 s on 16 vCPUs (AMD EPYC).", "phono3py and FourPhonon, phonon Boltzmann transport with three-phonon scattering and randomly sampled four-phonon processes, after a fit of force constants to given forces (5 atoms, 2,475 three-phonon q-points): 2.7 min on 16 vCPUs (AMD EPYC).", "Together these used 4.8 vCPU-hours."]}}